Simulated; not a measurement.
{"material": "amorphous Si₂₀Sb₈Te₇₂", "family": "chalcogenide glasses", "design": {"Ge": 0, "As": 0, "Sb": 8, "Si": 20, "Ga": 0, "chalcogens": {"Te": 100}}, "nominal_atomic_percent": {"Si": 20, "Sb": 8, "Te": 72.0}, "method": "One small cell of this glass, which a learned potential quenched from the melt. r²SCAN-D3 in the DFT code relaxed the atoms without spin, in a cell whose volume the potential had set, and HSE06 was run on the result. A gap lies between a cell's highest filled and lowest empty levels at Γ. The gap without tail states leaves about four orbitals per hundred atoms out of each band. The formation energy is from the elements' crystals, with no correction. The quench is many orders of magnitude faster than any real melt's, and the glass has no hydrogen or pores, so a deposited film may be denser or lighter. This composition may crystallise or unmix when it is really melted. In tests r²SCAN-D3 lowered the potential's resting cells by 20 to 75 meV/atom, so the potential's structures are approximate. No glass with Sb and without Ge was compared with measurements. In such selenides this potential has given Sb four Se at 2.72 Å, where measured Ge–Ga–Sb–Se glasses have three at 2.58 Å, so this network may be its artefact.", "check_against_measurements": "None of these values has been checked against measurements.", "atoms_in_the_cell": {"Sb": 6, "Si": 16, "Te": 57}, "shows_crystalline_order": false, "formation_energy_ev_per_atom": 0.024, "r2scan_gap_ev": 0.27, "r2scan_gap_without_tail_states_ev": 1.238, "hse06_gap_ev": 0.413, "hse06_gap_without_tail_states_ev": 1.624, "relaxation": {"converged": true, "steps": 23, "energy_change_ev": -3.327, "largest_force_left_ev_per_angstrom": 0.039}, "structure_from_the_learned_potential": {"cubic_cell_side_angstrom": 14.224, "positions_angstrom": {"Sb": [[0.896, 0.9, 4.043], [12.328, 2.714, 1.615], [12.019, 7.006, 6.856], [0.622, 10.052, 5.646], [9.907, 8.16, 13.855], [5.525, 4.817, 10.396]], "Si": [[8.077, 11.149, 0.865], [3.405, 12.235, 3.918], [6.884, 13.728, 3.569], [3.016, 6.551, 5.684], [0.389, 9.777, 13.235], [8.734, 5.594, 8.972], [9.627, 12.068, 5.319], [4.055, 5.004, 2.706], [2.214, 6.838, 7.89], [3.463, 4.484, 13.778], [11.762, 0.403, 9.048], [6.94, 11.462, 2.919], [4.037, 0.121, 9.765], [11.356, 0.901, 12.193], [2.264, 12.18, 12.182], [3.941, 1.332, 11.79]], "Te": [[13.361, 1.43, 10.716], [1.02, 12.44, 3.032], [13.873, 4.947, 6.142], [2.882, 9.831, 12.852], [12.99, 5.35, 3.054], [12.244, 1.005, 4.415], [4.928, 3.196, 1.166], [12.187, 8.841, 4.718], [12.888, 12.921, 7.521], [13.575, 7.998, 11.73], [7.044, 4.027, 7.98], [11.081, 4.582, 9.142], [8.083, 10.129, 4.726], [0.806, 2.057, 1.369], [3.734, 1.685, 7.81], [8.18, 14.107, 5.717], [10.233, 13.445, 10.684], [10.621, 11.233, 7.506], [2.187, 3.139, 12.043], [3.569, 13.82, 13.589], [10.507, 10.534, 1.094], [0.443, 8.682, 8.166], [4.488, 0.31, 3.867], [14.009, 12.155, 12.688], [4.588, 6.435, 12.759], [8.049, 0.847, 1.753], [2.391, 12.447, 9.686], [7.199, 9.167, 13.832], [11.003, 9.049, 11.372], [12.943, 6.849, 0.604], [1.181, 0.753, 7.209], [2.104, 5.786, 1.27], [6.265, 2.31, 11.862], [0.982, 4.785, 8.633], [1.687, 7.929, 4.06], [3.202, 4.115, 4.907], [8.904, 4.84, 1.544], [6.411, 13.468, 9.758], [8.019, 9.657, 9.835], [8.763, 7.869, 7.77], [3.314, 11.306, 6.233], [5.832, 6.757, 3.058], [8.733, 3.148, 3.696], [7.659, 13.252, 13.787], [12.091, 4.214, 13.296], [11.419, 12.648, 3.591], [4.622, 10.642, 2.37], [11.792, 0.018, 0.258], [5.381, 7.419, 5.73], [9.68, 7.009, 3.125], [6.112, 11.088, 8.415], [4.356, 7.482, 9.031], [9.778, 2.843, 12.505], [10.582, 2.211, 7.696], [7.944, 5.983, 11.326], [9.673, 5.567, 5.514], [14.005, 9.419, 1.437]]}}, "structure_relaxed_by_dft": {"cubic_cell_side_angstrom": 14.224, "positions_angstrom": {"Sb": [[0.79, 0.981, 4.553], [11.935, 3.317, 1.759], [12.529, 7.004, 7.213], [0.99, 10.006, 5.447], [9.518, 8.572, 13.585], [5.162, 4.839, 10.214]], "Si": [[8.004, 11.507, 0.723], [3.423, 12.358, 3.827], [6.745, 13.932, 3.479], [3.232, 6.536, 5.402], [0.295, 9.965, 13.228], [8.417, 5.168, 8.823], [9.269, 12.455, 5.611], [4.261, 4.67, 2.553], [2.562, 6.704, 7.654], [3.583, 4.229, 13.617], [11.721, 0.057, 9.498], [6.895, 11.673, 2.794], [4.281, 14.07, 9.667], [11.546, 1.013, 12.525], [2.504, 12.033, 12.161], [4.124, 1.048, 11.689]], "Te": [[13.326, 1.53, 10.772], [0.995, 12.677, 3.12], [14.137, 4.893, 6.124], [2.782, 9.653, 12.918], [12.831, 5.98, 3.069], [12.164, 1.139, 4.674], [5.355, 3.088, 0.827], [12.02, 8.959, 5.283], [12.769, 12.564, 7.982], [13.193, 8.332, 11.835], [6.761, 3.698, 7.773], [10.776, 4.043, 8.75], [8.139, 10.403, 4.617], [0.388, 2.353, 1.227], [3.817, 1.194, 7.597], [7.466, 14.205, 5.865], [10.557, 13.144, 11.487], [9.973, 11.827, 7.974], [2.338, 2.857, 11.875], [3.958, 13.563, 13.53], [10.433, 10.83, 0.816], [0.914, 8.638, 7.961], [4.338, 0.457, 3.354], [0.016, 12.339, 12.513], [4.295, 6.38, 12.685], [8.323, 1.125, 2.043], [2.95, 11.958, 9.68], [6.9, 9.648, 13.636], [10.254, 9.141, 10.903], [12.815, 7.122, 0.326], [1.107, 0.451, 7.36], [1.994, 4.921, 1.288], [6.322, 2.216, 11.767], [1.388, 4.632, 8.459], [1.891, 7.905, 3.751], [3.475, 4.036, 4.861], [8.951, 4.919, 1.897], [6.802, 13.647, 9.917], [7.538, 9.032, 9.896], [8.875, 7.377, 7.633], [3.519, 11.292, 6.092], [5.404, 6.934, 2.543], [7.851, 3.411, 3.899], [7.867, 13.755, 13.851], [12.066, 4.345, 13.278], [11.153, 12.857, 3.966], [4.611, 10.795, 2.196], [12.291, 0.479, 0.648], [5.642, 7.277, 5.326], [10.286, 7.006, 3.546], [6.85, 11.33, 8.296], [4.648, 7.412, 8.794], [9.819, 2.877, 12.545], [9.915, 1.429, 8.289], [7.655, 5.807, 11.134], [10.321, 5.286, 6.029], [13.828, 9.573, 1.396]]}}, "run_times": ["a learned potential's quench at 0.5 K/ps in LAMMPS, 4 melts to a run, 4 runs (400 atoms): 8,549 to 8,586 s each on 4 vCPUs (AMD EPYC).", "a learned potential's quench of 6 small cells in LAMMPS (79 atoms): 295 s on 4 vCPUs (AMD EPYC).", "r²SCAN-D3 relaxation, 6 runs (79 to 83 atoms): 109 to 739 s each on 16 vCPUs (AMD EPYC, Intel Xeon).", "r²SCAN-D3 single point, 6 runs (79 to 83 atoms): 10 to 18 s each on 16 vCPUs (AMD EPYC, Intel Xeon).", "HSE06 single point, 6 runs (79 to 83 atoms): 28 to 104 s each on 16 vCPUs (AMD EPYC, Intel Xeon)."]}